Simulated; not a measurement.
{"formula": "Ba2MnZrTe5", "space_group": "Cmc2_1", "property": "electric field gradients and quadrupole couplings", "method": {"name": "r²SCAN+rVV10", "program": "dft", "known_error": "In our tests on 74 crystals, none a known magnet or with a U, 83 quadrupole couplings lay typically 10% from the measured ones, but small ones can be far off, and in four salts with nearly degenerate d orbitals Fe's Mössbauer splittings were mostly 1.6 to 3 times too large."}, "notes": ["The gradients are for atoms at rest. Vzz is the tensor's principal value of largest size. A coupling is the size of eQVzz/h, for the isotope's tabulated quadrupole moment Q (Stone, IAEA, INDC(NDS)-0833, 2021). A site's number counts its element's sites in the structure's order.", "Spin–orbit coupling is left out, which can move the gradients at and beside Te. In our tests it moved some heavy elements' by next to nothing, and Bi's in Bi₂Se₃ by over half.", "The gradients are those of the magnetic state, whose order, uneven filling of the orbitals or slight distortion can give a site a gradient or an asymmetry that the structure's symmetry forbids. Where it makes a site's atoms differ, the largest is given. An NQR line leaves out the hyperfine field of that order, which would split it.", "The remaining notes are on the crystal's structure and ground state.", "The ground state's band edges weren't searched for again with spin–orbit coupling, so its gap with that may be too wide. The ground state's two gaps alone don't show whether spin–orbit coupling has inverted the bands.", "Without a U, the gap in r²SCAN+rVV10 of a compound with moments on an open d shell can be several times too narrow.", "With spin–orbit coupling a gap in r²SCAN+rVV10 is usually too narrow, unless the bands are inverted, so it needn't be nearer the real one than the gap without.", "r²SCAN+rVV10 can choose the wrong magnetic order, or give one to a crystal that really has none."], "caution": "Some of these results are doubtful; see the notes after them.", "structure": {"cell": {"a": 4.458, "b": 19.893, "c": 13.896}, "sites": [["Ba", "4a", 0, 0.1243, 0], ["Ba", "4a", 0, 0.1151, 0.3728], ["Mn", "4a", 0, 0.4334, 0.1228], ["Zr", "4a", 0, 0.2033, 0.704], ["Te", "4a", 0, 0.057, 0.7318], ["Te", "4a", 0, 0.3024, 0.0565], ["Te", "4a", 0, 0.2897, 0.3422], ["Te", "4a", 0, 0.3475, 0.6891], ["Te", "4a", 0, 0.4998, 0.9579]], "relaxed_in": "r²SCAN+rVV10", "starting_structure": "a calculated one from the Alexandria database"}, "values": {"sites": {"Ba1": {"Vzz_1e21_V_per_m2": 4.23, "asymmetry": 0.35, "isotope": "137Ba", "quadrupole_coupling_size_MHz": 24.1, "highest_NQR_line_MHz": 12.3}, "Ba2": {"Vzz_1e21_V_per_m2": 7.05, "asymmetry": 0.83, "isotope": "137Ba", "quadrupole_coupling_size_MHz": 40.3, "highest_NQR_line_MHz": 22.3}, "Mn": {"Vzz_1e21_V_per_m2": 3.29, "asymmetry": 0.52, "Vzz_axis": "towards a neighbouring Te", "isotope": "55Mn", "quadrupole_coupling_size_MHz": 26.3, "highest_NQR_line_MHz": 7.52}, "Zr": {"Vzz_1e21_V_per_m2": -6.79, "asymmetry": 0.13, "isotope": "91Zr", "quadrupole_coupling_size_MHz": 28.9, "highest_NQR_line_MHz": 8.64}, "Te1": {"Vzz_1e21_V_per_m2": -2.73, "asymmetry": 0.84}, "Te2": {"Vzz_1e21_V_per_m2": 8.68, "asymmetry": 0.68}, "Te3": {"Vzz_1e21_V_per_m2": -15.9, "asymmetry": 0.52}, "Te4": {"Vzz_1e21_V_per_m2": -4.73, "asymmetry": 0.84}, "Te5": {"Vzz_1e21_V_per_m2": 11.2, "asymmetry": 0.4}}}, "ground_state": {"method": "r²SCAN+rVV10", "program": "dft", "energy_above_hull_meV_per_atom": 32, "magnetic_order": "antiferromagnetic"}, "notes_on_the_results": {"notes": ["By Löwdin's projections, Mn's d orbitals hold 5.41 electrons, and dxy + dx²−y² − (dxz + dyz)/2 − dz² is +0.05, with z along the axis of Vzz. These counts move charge from anions to cations, so they compare only between sites with like neighbours, and to about 0.03 electron. A positive imbalance makes Vzz more positive, but uneven p orbitals, which aren't counted, often outweigh it.", "Where the asymmetry is near 1, Vzz's sign and axis say little.", "The remaining notes are on the crystal's structure and ground state.", "The crystal's relaxation moved far from the starting structure."]}, "run_times": {"this_property": ["r²SCAN+rVV10 single point with electric field gradients (36 atoms, 80 k-points, spin-polarised): 16 min on 16 vCPUs (AMD EPYC).", "r²SCAN+rVV10 single point (36 atoms, 80 k-points, spin-polarised): 13 min on 16 vCPUs (AMD EPYC).", "Together these used 7.6 vCPU-hours."]}}